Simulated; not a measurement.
{"formula": "NaAlGe", "space_group": "P4/nmm", "property": "sound speeds, the Debye temperature, and rough estimates of the thermal conductivity", "method": {"name": "Christoffel's equation for sound, starting from the crystal as relaxed in optB88-vdW", "program": "VASP 6.6.1", "run_in": "optB88-vdW", "by_quantity": ["Debye temperature, longitudinal speed of sound, transverse speed of sound: optB88-vdW, from the elastic constants"], "in_general": "The elastic constants, from strained cells in the ground state's own method, give the speeds and the Debye temperature. Cahill's model gives the conductivity of a glass, and Slack's formula a rough one for the crystal, with no scattering calculated and the anharmonicity guessed from Poisson's ratio. In our test on 51 measured crystals, with r²SCAN's elastic constants, Slack's was typically off by a factor of 2.6, either way. The ground state's own program gives the stresses. Our own scripts fit the elastic constants to them, and apply the published formulas."}, "values": {"longitudinal_sound_speed_of_a_polycrystal_in_km/s": 4.56, "shear_sound_speed_of_a_polycrystal_in_km/s": 2.6, "Debye_mean_of_the_sound_speeds_in_km/s": 2.88, "highest_sound_speed_in_any_direction_in_km/s": 5.02, "lowest_sound_speed_in_any_direction_in_km/s": 2.2, "acoustic_impedance_of_a_polycrystal_in_MRayl": 14.4, "Debye_temperature_from_the_elastic_constants_in_K": 308, "least_lattice_thermal_conductivity_at_300_K_by_Cahill's_model_in_W/(m_K)": 0.66, "lattice_thermal_conductivity_at_300_K_by_Slack's_formula_in_W/(m_K)": null}, "structure": {"origin_choice": 2, "cell": {"a": 4.181, "c": 7.356}, "sites": [["Na", "2c", 0.25, 0.25, 0.3627], ["Al", "2a", 0.75, 0.25, 0], ["Ge", "2c", 0.25, 0.25, 0.7836]], "relaxed_in": "optB88-vdW", "starting_structure": "a measured one from the Crystallography Open Database"}, "notes_on_the_results": {"notes": ["Sound, from the elastic constants by VASP's optB88-vdW: in a polycrystal 4.56 km/s lengthwise and 2.60 in shear, from a bulk modulus of 37.4 GPa, a shear modulus of 21.4 GPa and a density of 3.17 g/cm³. Its acoustic impedance is 14.4 MRayl.", "The three waves' speeds in km/s are 5.02, 2.49 and 2.20 along a; 4.51, 2.49 and 2.49 along c. Over all directions they range from 2.20 to 5.02.", "Debye temperature: 308 K, from a mean speed of 2.88 km/s, which is over the single crystal's directions and weights the slowest waves most.", "Cahill's model gives 0.66 W/(m K) at 300 K for the conductivity that its lattice would have as a glass, which is roughly the least that it could have.", "In optB88-vdW it is a metal, whose electrons carry and scatter heat, so Slack's estimate is left out."]}, "run_times": {"this_calculation": ["The learned potential PET-OMat, finite-difference Hessian to precondition DFT's relaxation, 4 runs (6 atoms): 8 to 9 s each on 4 vCPUs (Intel Xeon), summing to 34 s.", "VASP, optB88-vdW relaxation in a fixed cell for the elastic constants, 4 runs (6 atoms, 2,304 k-points, 3 steps): 4.5 to 14 min each on 16 vCPUs (AMD EPYC), summing to 36 min.", "Together these used 9.6 vCPU-hours."]}}